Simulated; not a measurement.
{"formula": "MoRhP", "space_group": "P-62m", "property": "electric field gradients and quadrupole couplings", "method": {"name": "r²SCAN", "program": "dft", "known_error": "In our tests on 74 crystals, 83 quadrupole couplings of various elements lay typically 10% from the measured ones, and within 25% four times in five, though small ones can be far off."}, "notes": ["The gradients are for atoms at rest. Vzz is the tensor's principal value of largest size. A coupling is the size of eQVzz/h, for the isotope's tabulated quadrupole moment Q (Stone, IAEA, INDC(NDS)-0833, 2021). A site's number counts its element's sites in the structure's order."], "caution": "Some of these results are doubtful; see the notes after them.", "values": {"sites": {"Mo": {"Vzz_1e21_V_per_m2": -11.8, "asymmetry": 0.71, "Vzz_axis": "at right angles to c (towards a neighbouring P)", "isotope": "95Mo", "quadrupole_coupling_size_MHz": 6.29, "highest_NQR_line_MHz": 1.74}, "Rh": {"Vzz_1e21_V_per_m2": -3.41, "asymmetry": 0.12}, "P1": {"Vzz_1e21_V_per_m2": 4.89, "asymmetry": 0.0}, "P2": {"Vzz_1e21_V_per_m2": 2.3, "asymmetry": 0.0}}}, "structure": {"cell": {"a": 6.017, "c": 3.903}, "sites": [["Mo", "3f", 0.3997, 0, 0], ["Rh", "3g", 0.7354, 0, 0.5], ["P", "1a", 0, 0, 0], ["P", "2d", "1/3", "2/3", 0.5]], "relaxed_in": "r²SCAN", "starting_structure": "a calculated one from the Alexandria database"}, "ground_state": {"method": "r²SCAN", "program": "dft", "energy_above_hull_meV_per_atom": 37, "magnetic_order": "none"}, "notes_on_the_results": {"notes": ["By Löwdin's projections, Mo's d orbitals hold 5.42 electrons, and dxy + dx²−y² − (dxz + dyz)/2 − dz² is −0.27, with z along the axis of Vzz. These counts move charge from anions to cations, so they compare only between sites with like neighbours, and to about 0.03 electron. A positive imbalance makes Vzz more positive, but uneven p orbitals, which aren't counted, often outweigh it.", "At Rh, P1 and P2, a coarser mesh of k-points may change the gradient by up to a quarter, or by 0.04 × 10²¹ V/m² where it is small.", "The remaining notes are on the crystal's structure and ground state.", "Another structure of this formula, one from the Materials Project in space group Pnma, lies 21 meV per atom below the crystal."]}, "run_times": {"this_property": ["r²SCAN single point with electric field gradients (9 atoms, 4,116 k-points): 18 s on 16 vCPUs (Intel Xeon).", "r²SCAN single point with electric field gradients (9 atoms, 1,936 k-points): 43 s on 4 vCPUs (Intel Xeon).", "r²SCAN single point (9 atoms, 832 k-points): 35 s on 4 vCPUs (Intel Xeon).", "Together these used 10 vCPU-minutes."]}}